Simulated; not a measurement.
{"formula": "Zn2MnCl6", "space_group": "C2/c", "property": "refractive index and optical absorption", "method": {"name": "r²SCAN+U+rVV10 by independent particles, moved to HSE06's gap, without excitons, local fields, phonons or spin–orbit coupling", "program": "dft", "known_error": "We have no test on magnets, and in our tests on 54 other crystals with direct gaps over 1.2 eV, it missed the refractive index measured below the gap by 3% on average."}, "notes": ["In a magnet one shift for all transitions is crude, and those within an ion's own shell, which colour many such crystals, are missing.", "The onsets share the error of HSE06's gap. We have no test on such salts of divalent manganese, and in our tests on ten ionic halides without moments, to which it gave 4 to 6 eV, HSE06 was 1.1 to 2.6 eV narrower than the measured band gap.", "The remaining notes are on the crystal's structure and ground state.", "In our tests on five chlorides and bromides, the gap in r²SCAN with a U was up to 1.5 eV too narrow.", "r²SCAN+U+rVV10 can choose the wrong magnetic order, or give one to a crystal that really has none."], "caution": "The crystal's structure or ground state is in some doubt; see the notes after the results.", "values": {"refractive_index_at_long_wavelengths": 1.8, "electronic_permittivity": 3.25, "refractive_index_at_589_nm": 1.83, "birefringence_at_long_wavelengths": 0.007, "birefringence_at_589_nm": 0.006, "abbe_number": 40, "onset_of_direct_absorption_at_1_per_μm_eV": 5.37, "onset_above_band_gap_eV": 0.41, "onset_of_direct_absorption_at_10_per_μm_eV": 6.06, "direct_absorption_at_589_nm_per_μm": 0, "efficiency_of_an_ideal_solar_cell_0.5_μm_thick_by_direct_absorption_percent": 0.0}, "structure": {"cell": {"a": 11.993, "b": 10.929, "c": 6.439, "beta": 100.22}, "sites": [["Zn", "8f", 0.188, 0.0832, 0.3145], ["Mn", "4e", 0, 0.3949, 0.25], ["Cl", "8f", 0.1158, 0.4221, 0.6224], ["Cl", "8f", 0.1285, 0.2503, 0.1241], ["Cl", "8f", 0.1257, 0.0863, 0.6255]], "relaxed_in": "r²SCAN+U+rVV10 (U = 1.7 eV on Mn)", "starting_structure": "a calculated one from the Alexandria database"}, "ground_state": {"method": "r²SCAN+U+rVV10", "program": "dft", "energy_above_hull_meV_per_atom": 19, "magnetic_order": "antiferromagnetic"}, "notes_on_the_results": {"notes": ["Every transition is moved up by 0.87 eV, which makes the least direct gap 4.95 eV, as in HSE06. That is also its band gap.", "The transition across r²SCAN+U+rVV10's least direct gap is forbidden or nearly so: its Kane energy 2|p|²/m is under 0.01 eV. The first transition at that point whose mean Kane energy is 1 eV or more lies 0.46 eV higher.", "Direct absorption that is under 1 per μm, but can still matter in a thick piece, begins at the least direct gap of 4.95 eV.", "Some polarisation reaches 1 per μm at 5.34 eV, and at 5.43 eV all of them do, a spread of 0.08 eV. The first polarisation lies along b and the last at 5° from c, 90° apart.", "The remaining notes are on the crystal's structure and ground state.", "The crystal's relaxation moved far from the starting structure."]}, "run_times": {"this_property": ["HSE06 single point with band energies (36 atoms, 6 k-points, bands at 7 k-points, spin-polarised): 2.0 min on 32 vCPUs (Intel Xeon).", "r²SCAN+U+rVV10 single point with independent-particle optics (36 atoms, 48 k-points, 335 bands, k·p interpolation between the k-points, spin-polarised): 5.7 min on 16 vCPUs (Intel Xeon).", "r²SCAN+U+rVV10 single point with independent-particle optics (36 atoms, 48 k-points, 1 k-point for the optics, 98 empty bands, spin-polarised): 2.5 min on 16 vCPUs (Intel Xeon).", "Together these used 3.3 vCPU-hours."]}}